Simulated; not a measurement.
{"formula": "ZrRhBi", "space_group": "F-43m", "property": "large polarons", "method": {"name": "r²SCAN, by Fröhlich's model and Feynman's solution of it, from the band masses, the Born charges and the vibrations at Γ", "program": "dft", "known_error": "In our tests on six simple semiconductors and halides, the electrons' coupling lay within 20% of the value that follows from measurements in five (listed by Devreese, arXiv:cond-mat/0004497) and was half of it in CuCl (whose measured phonon we took from memory), and holes, edges of d or f bands and compounds of Pb, Bi or Po weren't tested."}, "notes": ["Spin–orbit coupling is left out. Where an edge is made of the levels of Bi, other than s levels, it can change that carrier's mass severalfold, and the other values change with the mass.", "Masses are in electron masses, at the polar phonons' energy from each band edge, and α is the Fröhlich coupling. The model leaves out short-range forces, which can trap a carrier whatever its α."], "caution": "Some of these results are doubtful; see the notes after them.", "structure": {"cell": {"a": 6.406}, "sites": [["Zr", "4a", 0, 0, 0], ["Rh", "4c", 0.25, 0.25, 0.25], ["Bi", "4b", 0.5, 0.5, 0.5]], "relaxed_in": "r²SCAN", "starting_structure": "a calculated one, made by putting other elements into a structure from the Materials Project or the Crystallography Open Database and relaxing it with the learned potential PET-OMat"}, "values": {"electron_frohlich_coupling": 0.463, "electron_polaron_binding_meV": 13, "electron_polaron_mass_m_e": 1.6, "hole_frohlich_coupling": 0.27, "hole_polaron_binding_meV": 7.6, "hole_polaron_mass_m_e": 0.58, "mean_longitudinal_polar_phonon_meV": 28}, "ground_state": {"method": "r²SCAN", "program": "dft", "energy_above_hull_meV_per_atom": 0, "magnetic_order": "none"}, "notes_on_the_results": {"notes": ["ε∞ is 17.29 and ε₀ is 24.1, and 1/ε∞ − 1/ε₀, as a mean over directions, is 0.0164. The longitudinal polar modes that screen most lie at about 28 meV.", "Electrons, at X: the conductivity mass is 1.5, and α uses ⟨√m⟩² = 1.6. Summed over the polar modes, α is 0.46, and with a mean phonon of 28 meV the length √(ħ/2mω) is 9.1 Å. The polaron is bound by 13.0 meV, and its mass is 1.6. With the band's anisotropy, the coupling is taken to add to the polaron's mass as α = 0.51 would in a round band. By direction and band, the masses run from about 1.1 to 4.1 or more, so one mass stands for them only roughly.", "Holes, at Γ: the conductivity mass is 0.55, and α uses ⟨√m⟩² = 0.56, over 3 bands. Summed over the polar modes, α is 0.27, and with a mean phonon of 28 meV the length √(ħ/2mω) is 15.6 Å. The polaron is bound by 7.6 meV, and its mass is 0.58. By direction and band, the masses run from about 0.15 to 2.1 or more, so one mass stands for them only roughly.", "With so narrow a calculated gap, ε∞ and a light band's mass can be far off, and the polarons' values with them.", "The remaining notes are on the crystal's structure and ground state.", "Spin–orbit coupling narrows the gap in r²SCAN little, if at all. In our tests on such compounds of Pb, Bi or Po, that gap was typically 20 to 30% narrower than HSE06's, which may itself be too wide."]}, "run_times": {"this_property": ["r²SCAN DFPT Γ-point phonons, permittivity and Born charges with their ground state (3 atoms, 7×7×7 k-mesh, further k-points of its own for the field's response): 22 s on 4 vCPUs (Intel Xeon 6975P-C).", "r²SCAN single point with band energies, 2 runs (3 atoms, 5×5×5 k-mesh): 5 s (bands at 49 k-points) and 7 s (bands at 56 k-points) on 4 vCPUs (AMD EPYC).", "Together these used 2.3 vCPU-minutes."]}}